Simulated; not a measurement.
{"step": "Al(acac)(CH3)2* → Al(CH3)2* + acac*", "abbreviations": {"acac": "acetylacetonate, C5H7O2"}, "face": "Ni₂Al₃(10-11)", "about": "Part of a network of reactions for the thermal atomic layer deposition of Ni2Al3 on itself. The slab was cut from the crystal at rev-vdW-DF2's lattice (a = 4.023, c = 4.895 Å), and is 8.5 Å thick, with its lowest 56% of atoms held and Al outermost. In rev-vdW-DF2 it had the lowest surface energy of 27 endings of 9 low-index faces that aren't polar, each in its smallest cell, at chemical potentials midway between those of the film's equilibria with its two neighbouring solids. In rev-vdW-DF2's tests of this slab with Cl, CO and an adatom, a finer k-mesh than the energies' moved an energy of adsorption by up to 0.01 eV (0.9%), a wider cell (where the site was the same) by 0.01 eV (0.9%), and more held layers by 0.04 eV (2.9%), where the percentages are of those energies' mean size.", "method": "Plane-wave PAW DFT in our DFT code. rev-vdW-DF2 made the structures and vibrations, from starts that learned potentials proposed, and r²SCAN+rVV10, optB88-vdW and RPBE are single points on those structures. optB88-vdW is close kin to rev-vdW-DF2, so their agreement shows little, and RPBE has no dispersion, so it binds large fragments too weakly. A star marks what is adsorbed. Each fragment is alone in its cell on a clean face, where a film that grows is crowded and rough. Energies are electronic, with no zero-point energy unless they say so. The slab is Al96Ni48, with its lowest 80 atoms held, in a cell of 1.93 nm² by 27.5 Å, with a dipole correction. Its k-mesh is 2×2 shifted for structures and 3×3 for energies, which are extrapolated from a Gaussian smearing of 0.2 eV. Each energy had a search for lower electronic states. rev-vdW-DF2's also tested for a magnet, and the other methods have spin only where it found one. Wavenumbers are with the slab held still, so by the reduced mass the stretch of a bond to one of its atoms is too low, by up to about half where that atom is much the lighter. Reactants and products are each at their lowest found, and apart, from runs that aren't among those timed here. Free molecules and solids were relaxed in rev-vdW-DF2 too, in cells and meshes of their own, and each method has one cutoff for them and the slab. Atoms count as bonded within 1.22 times the sum of their covalent radii plus 0.1 Å, and hollows of different stacking aren't told apart.", "search": "The learned potential PET-MAD began 64 scans, and refined the lowest. Another learned potential climbed from 32 copies of the lowest tops. DFT tried 3 of the lowest paths, and a lower one may exist. Moves between sites and conformers are taken to be faster than the step. One calculator jumped between all these structures, which is the likely cause of any warning on its trajectory's energy.", "known_errors": ["Against 15 barriers of small molecules on Ru, Rh, Ir and NiAl, derived from measurements (three are those of functionals that match molecular beams, one of them RPBE), the mean absolute error was 0.41 eV (46% of the mean size) in rev-vdW-DF2, 0.50 (55%) in r²SCAN+rVV10, 0.35 (39%) in optB88-vdW and 0.16 (18%) in RPBE. On average rev-vdW-DF2 put the 7 from the gas 0.56 eV (77%) too low, the 5 splittings on the surface 0.29 eV (31%) too low and the 3 recombinations 0.28 eV (22%) too high. In rev-vdW-DF2, 29 differences between them of over 0.2 eV (0.87 on average) were 58% off, and 86% had the right sign. So rev-vdW-DF2 missed our pass mark (0.2 eV and 25%, with differences under 50% off and 85% right in sign). RPBE met it. Trends between faces are barely tested. No measured case had a halogen, a precursor or a large ligand, or was on Mo or a silicide.", "In all 26 whole reactions that were checked against tabulated enthalpies (of metal halides, carbonyls and RuO₄), all four methods put the way from the gaseous precursor to the film too far uphill, by a mean 1.6 to 1.9 eV a molecule (47% to 57% of the mean size). Their spread doesn't show this error, and how it's shared among the steps is unknown.", "A random 162 steps were searched again on PET-MAD alone, about three times as hard and from another seed. In rev-vdW-DF2 its top was over 0.1 eV lower (about 14% of a typical barrier) in 24, and that much higher in 11. Only 10 of the lower ones were converged saddles that lead to the products, and those were at most 0.5 eV lower.", "As a test of the program alone, VASP made r²SCAN+rVV10 single points on the same structures for 1099 steps of smaller fragments without spin. Its barriers differed from our DFT code's by a mean 0.004 eV (0.6% of their mean size), and by at most 0.03."], "outcome": "The top is a saddle that was converged on DFT's forces, with a negative curvature along its mode. DFT relaxations from its two sides gave the structures before and after it. Those could stop at 0.05 eV/Å, so either may be a shelf and no true minimum. It's the highest point of a path of several stages, not all of which DFT followed.", "top_above_the_reactants_eV": {"rev-vdW-DF2": 1.16, "r²SCAN+rVV10": 1.35, "optB88-vdW": 1.19, "RPBE": 0.88, "range": "0.47 eV, 41% of their mean size (0.19 eV without RPBE)"}, "top_above_the_free_molecule_eV": {"rev-vdW-DF2": -1.56, "r²SCAN+rVV10": -1.6, "optB88-vdW": -1.68, "RPBE": 0.01, "range": "1.69 eV, 139% of their mean size (0.12 eV without RPBE)", "signs": "too near zero to tell"}, "reaction_energy_eV": {"rev-vdW-DF2": 0.6, "r²SCAN+rVV10": 0.57, "optB88-vdW": 0.67, "RPBE": 0.41, "range": "0.26 eV, 46% of their mean size (0.10 eV without RPBE)", "signs": "agree"}, "rates": {"about": "By transition-state theory, at kT/h over the highest in free energy of the top and the two sides, with no tunnelling, diffusion or count of equivalent paths. Where two fragments meet, a constant is per site, and is to be multiplied by both coverages. The adsorbate's atoms vibrate harmonically on a rigid slab, with imaginary modes and those under 50 cm⁻¹ raised to that, which understates the entropy of what is loosely bound.", "°C": [200, 300, 400], "forward": {"rev-vdW-DF2_zero_point_change_to_the_top_eV": -0.06, "rev-vdW-DF2_prefactor_over_the_top_at_300_°C_per_s": "9.5e+13", "log10_rate_constant_per_s": {"rev-vdW-DF2": [2.1, 4.2, 5.7], "r²SCAN+rVV10": [0.1, 2.6, 4.4], "optB88-vdW": [1.8, 4.0, 5.6], "RPBE": [5.1, 6.8, 7.9], "range": [5.0, 4.2, 3.5], "range_without_RPBE": [2.0, 1.6, 1.3]}}, "backward": {"rev-vdW-DF2_zero_point_change_to_the_top_eV": -0.02, "rev-vdW-DF2_prefactor_over_the_top_at_300_°C_per_s": "2.0e+13", "log10_rate_constant_per_s": {"rev-vdW-DF2": [7.4, 8.5, 9.2], "r²SCAN+rVV10": [5.1, 6.6, 7.6], "optB88-vdW": [7.9, 8.9, 9.6], "RPBE": [8.5, 9.4, 10.0], "range": [3.4, 2.8, 2.4], "range_without_RPBE": [2.8, 2.3, 2.0]}}, "from_the_gas": {"about": "Of an ideal gas that is trapped at every collision, and then either leaves or takes this step, on 15 sites a nm².", "collisions_per_site_and_s_at_10_Pa": [6500.0, 5900.0, 5400.0], "log10_chance_per_collision": {"rev-vdW-DF2": [0.0, 0.0, 0.0], "r²SCAN+rVV10": [0.0, 0.0, 0.0], "optB88-vdW": [0.0, 0.0, 0.0], "RPBE": [-6.4, -6.3, -6.2], "range": [6.4, 6.3, 6.2], "range_without_RPBE": [0.0, 0.0, 0.0]}}}, "in_rev-vdW-DF2": {"apart": {"Al(acac)(CH3)2*": "C to 1 Al; O to 1 Al (×2)", "Al(CH3)2*": "Al to 4 Al; C to 1 Al", "acac*": "O to 1 Al; C to 1 Al (×2); O to 2 Al"}, "along_the_path": {"before": {"eV_against_the_top_on_the_structures_mesh": -0.54, "parting_Al1–O15_Å": 1.84, "bonded": "Al to 1 Al; C to 1 Al; O to 1 Al (×2)"}, "top": {"eV_against_the_top_on_the_structures_mesh": 0.0, "parting_Al1–O15_Å": 2.82, "bonded": "Al to 4 Al; C to 1 Al; O to 1 Al (×2)"}, "after": {"eV_against_the_top_on_the_structures_mesh": 0.0, "parting_Al1–O15_Å": 3.11, "bonded": "Al to 3 Al; C to 1 Al (×2); O to 1 Al (×2)"}}, "at_the_top": {"bonds_to_the_slab_Å": {"Al1–Al(s)": [2.68, 2.96, 2.99, 3.1], "C14–Al(s)": [2.1], "O15–Al(s)": [1.78], "O23–Al(s)": [1.79]}, "own_bonds_Å": {"Al1–C2": 1.99, "Al1–C6": 1.99, "C10–C14": 1.53, "C14–O15": 1.43, "C14–C16": 1.5, "C16–C18": 1.39, "C18–C19": 1.5, "C18–O23": 1.34}, "bader_charge_e": -1.99, "bader_charges_e": {"Al1": 1.73, "C2": -0.69, "C6": -0.72, "C10": 0.03, "C14": -0.03, "O15": -1.31, "C16": -0.21, "C18": 0.57, "C19": 0.02, "O23": -1.35}, "work_function_eV": {"clean": 3.88, "with_it": 3.98}, "largest_move_of_a_slab_atom_Å": 0.41, "wavenumbers_cm-1": "27i 57 66 79 84 91 103 113 116 127 134 154 171 189 195 221 237 277 330 342 384 442 463 530 555 566 593 609 628 646 657 694 791 835 881 941 986 1007 1008 1049 1127 1149 1154 1180 1324 1340 1344 1384 1391 1396 1398 1406 1414 1420 1436 1506 2896 2906 2907 2918 2961 2966 2982 2990 2991 3006 3008 3027 3045", "structure_Å": "Al1 0.00 0.00 2.25; C2 0.93 1.36 3.37; H3 1.79 0.86 3.86; H4 0.24 1.71 4.15; H5 1.32 2.23 2.83; C6 -1.35 -1.16 3.15; H7 -2.34 -0.68 3.12; H8 -1.45 -2.19 2.77; H9 -1.03 -1.23 4.20; C10 -1.85 3.81 3.09; H11 -1.90 3.27 4.05; H12 -2.21 4.84 3.25; H13 -0.79 3.87 2.79; C14 -2.67 3.09 2.02; O15 -2.17 1.76 1.85; C16 -4.12 3.10 2.38; H17 -4.44 4.02 2.90; C18 -5.03 2.06 2.45; C19 -6.29 2.18 3.26; H20 -6.20 1.52 4.14; H21 -7.16 1.83 2.69; H22 -6.46 3.21 3.61; O23 -4.86 0.85 1.90; Al(s) -1.24 -1.38 -0.10; Al(s) 0.75 1.58 -0.14; Al(s) -1.92 1.24 0.16; Al(s) 1.47 -1.06 0.28; Al(s) -2.53 4.02 0.15; Al(s) -4.79 0.70 0.11"}}, "notes": ["Whatever has over nine atoms other than H is in a wider cell than the rest. Each energy is taken against its own cell's clean slab.", "No barrier was sought between the gas and its adsorbed state."], "run_times": ["a search for a fragment's poses with the learned potential PET-MAD (167 atoms): 1,725 s on 16 vCPUs (AMD EPYC).", "a search for a step's saddles with the learned potential PET-MAD (167 atoms): 12,372 s on 16 vCPUs (Intel Xeon).", "rev-vdW-DF2 search for a saddle and its ends in our DFT code, with the learned potential PET-MAD choosing the steps (167 atoms): 8,753 s on 16 vCPUs (AMD EPYC).", "rev-vdW-DF2 relaxation of a slab in our DFT code (144 atoms): 128 s on 16 vCPUs (Intel Xeon).", "rev-vdW-DF2 single point on a slab in our DFT code, with a search for lower electronic states, 2 runs (144 atoms): 99 to 707 s each on 16 vCPUs (AMD EPYC, Intel Xeon).", "r²SCAN+rVV10 single point on a slab in our DFT code, with a search for lower electronic states, 2 runs (144 to 167 atoms): 380 to 1,160 s each on 16 vCPUs (Intel Xeon).", "optB88-vdW single point on a slab in our DFT code, with a search for lower electronic states, 2 runs (144 to 167 atoms): 102 to 212 s each on 16 vCPUs (AMD EPYC, Intel Xeon).", "RPBE single point on a slab in our DFT code, with a search for lower electronic states, 2 runs (144 to 167 atoms): 76 to 142 s each on 16 vCPUs (AMD EPYC, Intel Xeon).", "searches for saddles and their ends with a learned potential, and not DFT (167 atoms): 42 s on one shared H100.", "a run of our DFT code that needed more memory (167 atoms): 509 s on 16 vCPUs (Intel Xeon).", "rev-vdW-DF2 single point on a slab in our DFT code, with a search for lower electronic states (167 atoms): 435 s on 32 vCPUs (Intel Xeon).", "rev-vdW-DF2 force constants of an adsorbate by finite differences in our DFT code, 4 runs (167 atoms): 1,442 to 2,735 s each on 16 vCPUs (AMD EPYC, Intel Xeon)."]}